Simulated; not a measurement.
{"formula": "Ba2Sr(BO3)2", "space_group": "R-3m", "property": "phonon spectrum", "method": {"name": "harmonic phonons by finite displacements in r²SCAN", "program": "The DFT code for the forces and phonopy 4.13 for the interpolation, with our own scripts for the force constants and sums", "known_error": "In our tests of r²SCAN on insulators without moments, the highest optical frequency at Γ, without any longitudinal shift, was typically 1.3% from the measured one (91 crystals) and the entropy at 298 K 1.2% (62), with nine in ten within about 6 and 4%, but one soft polar mode was 30% too low."}, "notes": ["The force constants are from frozen waves at 8 distinct wavevectors, on a superlattice that is at least 17 Å across.", "The LO–TO splitting is from Born charges and ε∞ found by perturbation theory with r²SCAN.", "The optical frequencies at Γ are without the shift of the longitudinal modes.", "The sums over the modes are given whether or not the crystal survives to each temperature, and leave out anharmonicity and thermal expansion.", "An instability between the calculated wavevectors could be missed, as could a weak one to a uniform strain.", "The Debye temperature is that of a Debye spectrum with the same mean frequency, and can lie far from the usual one, which rests on the sound waves.", "The dispersion's lines are in the reciprocal axes of the conventional cell, and run from Γ up to the wave that doubles the primitive cell. A point with * is interpolated, which is least sure for the lowest branches, and can make a real mode imaginary. At ζ = 0 the longitudinal modes have their shift for that direction.", "Wavevectors q are in the reciprocal axes of the conventional cell.", "The remaining notes are on the crystal's structure and ground state.", "The gap in r²SCAN is typically 20 to 30% too narrow, by our tests."], "caution": "The crystal's structure or ground state is in some doubt; see the notes after the results.", "structure": {"cell": {"a": 5.517, "c": 18.761}, "sites": [["Ba", "6c", 0, 0, 0.2111], ["Sr", "3a", 0, 0, 0], ["B", "6c", 0, 0, 0.4231], ["O", "18h", 0.1449, 0.8551, 0.5771]], "relaxed_in": "r²SCAN", "starting_structure": "a calculated one from the Open Quantum Materials Database"}, "values": {"has_imaginary_modes": false, "highest_frequency_cm-1": 1327, "optical_frequencies_at_gamma_cm-1": [78, 78, 88, 122, 122, 137, 137, 137, 145, 164, 164, 165, 219, 248, 248, 265, 265, 286, 576, 576, 580, 580, 723, 770, 919, 928, 1214, 1214, 1226, 1226], "highest_longitudinal_frequency_at_gamma_cm-1": 1327, "frequencies_at_zone_boundary_cm-1": {"q = (1/2, 0, 1/2)": [45, 55, 71, 104, 111, 116, 118, 139, 139, 156, 164, 171, 174, 184, 207, 243, 255, 256, 262, 289, 316, 574, 581, 596, 600, 726, 767, 914, 920, 1209, 1219, 1223, 1317], "q = (0, 0, 3/2)": [54, 54, 71, 71, 82, 90, 132, 132, 142, 142, 143, 143, 143, 153, 158, 248, 248, 269, 269, 278, 322, 571, 571, 585, 585, 742, 770, 924, 926, 1210, 1210, 1228, 1228], "q = (0, 1/2, 1)": [58, 66, 75, 78, 115, 117, 120, 138, 142, 152, 168, 183, 190, 194, 205, 233, 246, 248, 271, 280, 323, 572, 583, 597, 597, 729, 766, 913, 920, 1206, 1222, 1265, 1265]}, "dispersion_cm-1": {"(ζ, 0, 0)": {"ζ = 0": [0, 0, 0, 78, 78, 88, 122, 131, 137, 137, 137, 145, 164, 165, 214, 219, 248, 248, 265, 286, 342, 576, 576, 580, 583, 723, 770, 919, 928, 1214, 1214, 1226, 1327], "ζ = 3/4": [49, 56, 74, 90, 98, 111, 130, 133, 138, 140, 147, 159, 170, 185, 202, 208, 251, 267, 271, 288, 322, 572, 584, 584, 592, 733, 768, 919, 923, 1209, 1224, 1225, 1277], "ζ = 3/2": [58, 66, 75, 78, 115, 117, 120, 138, 142, 152, 168, 183, 190, 194, 205, 233, 246, 248, 271, 280, 323, 572, 583, 597, 597, 729, 766, 913, 920, 1206, 1222, 1265, 1265]}, "(ζ, ζ, 0)": {"ζ = 0": [0, 0, 0, 78, 78, 88, 122, 131, 137, 137, 137, 145, 164, 165, 214, 219, 248, 248, 265, 286, 342, 576, 576, 580, 583, 723, 770, 919, 928, 1214, 1214, 1226, 1327], "ζ = 1/3*": [52, 65, 74, 92, 106, 124, 130, 143, 159, 160, 166, 177, 189, 207, 207, 213, 235, 271, 272, 276, 315, 582, 587, 593, 594, 727, 766, 912, 919, 1212, 1216, 1246, 1293], "ζ = 1/2": [58, 66, 75, 78, 115, 117, 120, 138, 142, 152, 168, 183, 190, 194, 205, 233, 246, 248, 271, 280, 323, 572, 583, 597, 597, 729, 766, 913, 920, 1206, 1222, 1265, 1265]}, "(0, 0, ζ)": {"ζ = 0": [0, 0, 0, 78, 78, 88, 122, 122, 137, 137, 145, 164, 164, 165, 166, 248, 248, 265, 265, 286, 315, 576, 576, 580, 580, 746, 770, 920, 928, 1214, 1214, 1226, 1226], "ζ = 3/4*": [30, 30, 53, 76, 76, 89, 126, 126, 137, 137, 147, 157, 158, 158, 163, 249, 249, 265, 265, 283, 318, 573, 573, 583, 583, 744, 770, 921, 927, 1212, 1212, 1227, 1227], "ζ = 3/2": [54, 54, 71, 71, 82, 90, 132, 132, 142, 142, 143, 143, 143, 153, 158, 248, 248, 269, 269, 278, 322, 571, 571, 585, 585, 742, 770, 924, 926, 1210, 1210, 1228, 1228]}}, "density_of_states": {"bin_width_cm-1": 100, "percent_of_modes": [13, 30, 17, 3, 0, 12, 0, 6, 0, 6, 0, 0, 11, 1]}, "mean_frequency_cm-1": 429, "mean_frequency_by_element_cm-1": {"Ba": 99, "Sr": 157, "B": 881, "O": 434}, "debye_temperature_of_the_mean_frequency_K": 823, "widest_gap_cm-1": 278, "branch_groups": [{"branches": 21, "range_cm-1": [0, 342], "kinetic_energy_percent": {"O": 52, "Ba": 29, "Sr": 14}}, {"branches": 4, "range_cm-1": [571, 600], "kinetic_energy_percent": {"O": 91}}, {"branches": 1, "range_cm-1": [723, 746], "kinetic_energy_percent": {"B": 79, "O": 21}}, {"branches": 1, "range_cm-1": [766, 771], "kinetic_energy_percent": {"B": 79, "O": 21}}, {"branches": 2, "range_cm-1": [912, 928], "kinetic_energy_percent": {"O": 100}}, {"branches": 4, "range_cm-1": [1206, 1327], "kinetic_energy_percent": {"B": 74, "O": 26}}], "zero_point_energy_meV_per_atom": 79.8, "vibrational_free_energy_meV_per_atom": {"50 K": 79, "100 K": 77, "200 K": 64, "298 K": 45, "600 K": -50, "1000 K": -228}, "vibrational_entropy_J_per_K_mol_atoms": {"50 K": 2.4, "100 K": 7.4, "200 K": 16.2, "298 K": 22.7, "600 K": 36.6, "1000 K": 48.3}, "isochoric_heat_capacity_J_per_K_mol_atoms": {"50 K": 4.7, "100 K": 10.0, "200 K": 15.0, "298 K": 17.7, "600 K": 21.9, "1000 K": 23.7}, "isochoric_specific_heat_at_298_K_J_per_g_K": 0.406, "mean_on_site_force_constant_N_per_m": {"Ba": 97, "Sr": 151, "B": 594, "O": 276}, "rms_displacement_along_one_axis_at_298_K_Å": {"Ba": 0.098, "Sr": 0.084, "B": 0.088, "O": 0.112}, "rms_displacement_along_one_axis_at_0_K_Å": {"Ba": 0.039, "Sr": 0.039, "B": 0.055, "O": 0.065}, "rms_displacement_by_axis_at_298_K_Å": {"Ba": {"c": 0.114, "perpendicular to c": 0.09}, "Sr": {"c": 0.084, "perpendicular to c": 0.084}, "B": {"c": 0.094, "perpendicular to c": 0.084}, "O": {"c": 0.136, "perpendicular to c": 0.098}}}, "ground_state": {"method": "r²SCAN", "program": "dft", "energy_above_hull_meV_per_atom": 7, "magnetic_order": "none"}, "notes_on_the_results": {"notes": ["The zone's boundary is listed only where a wave doubles the cell. The softest mode there has 71% of its kinetic energy on Ba, 14% on Sr and 14% on O, and moves the atoms mostly along c. O moves furthest.", "The remaining notes are on the crystal's structure and ground state.", "The crystal lies 7 meV per atom above another structure of this formula, one from OQMD in space group C2/m."]}, "run_times": {"this_property": ["r²SCAN single point, 40 runs: from 10 s (11 atoms, 4×4×4 k-mesh) to 39 s (22 atoms, 32 k-points) on 4 vCPUs, summing to 14 min.", "r²SCAN single point, 38 runs (44 atoms, 16 k-points): 10 to 32 s each on 16 vCPUs, summing to 12 min.", "r²SCAN DFPT permittivity and Born charges with their ground state (11 atoms, 4×4×4 k-mesh, further k-points of its own for the field's response): 8 s on 16 vCPUs (Intel Xeon).", "phonopy, phonon spectrum and thermal properties from given force constants (11 atoms): 7 s on 4 vCPUs (Intel Xeon).", "phonopy, phonon density of states from given force constants (11 atoms): 4 s on 4 vCPUs (Intel Xeon).", "phonopy, phonon dispersion from given force constants (11 atoms): 1 s on 4 vCPUs (Intel Xeon).", "Together these used 4.0 vCPU-hours."]}}